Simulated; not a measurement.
{"formula": "NaPbInF6", "space_group": "P4_2nm", "property": "effective masses", "method": {"name": "r²SCAN without spin–orbit coupling or phonons, as the bare bands' conductivity masses, averaged over each edge's carriers at 300 K", "program": "The DFT code and BoltzTraP2 26.3.1"}, "notes": ["A carrier's mass is the harmonic mean over directions.", "The distance to the next band is the least at one k-point, among the states within 0.1 eV of the edge.", "Spin–orbit coupling on its heavy atoms can change the masses markedly.", "Coordinates of k are in the reciprocal axes of the conventional cell.", "The remaining notes are on the crystal's structure and ground state.", "Without spin–orbit coupling, the gap in r²SCAN of a halide of Tl or Pb is typically about 10% too narrow.", "With spin–orbit coupling a gap in r²SCAN is usually too narrow, so it needn't be nearer the real one than the gap without."], "caution": "Some of these results are doubtful; see the notes after them.", "structure": {"cell": {"a": 5.248, "c": 10.692}, "sites": [["Na", "2a", 0, 0, 0], ["Pb", "2a", 0, 0, 0.3299], ["In", "2a", 0, 0, 0.6647], ["F", "4c", 0.1769, 0.1769, 0.8167], ["F", "4c", 0.1923, 0.1923, 0.5228], ["F", "4c", 0.2178, 0.2178, 0.1605]], "relaxed_in": "r²SCAN", "starting_structure": "a calculated one from the Alexandria database"}, "values": {"electron_mass_mₑ": 1.5, "electron_masses_by_direction_mₑ": {"in the ab plane": 1.1, "along c": 4.2}, "electron_density_of_states_mass_mₑ": 3.8, "effective_density_of_conduction_states_at_300_K_per_cm3": 1.9e+20, "conduction_bottom_at": "near k = (0.5, 0.04, 0.45)", "distance_to_the_next_conduction_band_eV": 0.0, "hole_mass_mₑ": 3.0, "hole_masses_by_direction_mₑ": {"in the ab plane": 2.1, "along c": 40}, "hole_density_of_states_mass_mₑ": 15, "effective_density_of_valence_states_at_300_K_per_cm3": 1.5e+21, "valence_top_at": "near k = (0.32, 0.22, 0)", "distance_to_the_next_valence_band_eV": 0.0}, "ground_state": {"method": "r²SCAN", "program": "dft", "energy_above_hull_meV_per_atom": 33, "magnetic_order": "none"}, "notes_on_the_results": {"on_the_method": {"known_error": "We have no test on bands as narrow as its holes', whose masses depend strongly on the functional, and whose real carriers often hop as small polarons."}}, "run_times": {"this_property": ["r²SCAN single point with band energies, 2 runs (18 atoms, 36 k-points): 17 s (bands at 2 k-points) and 23 s (bands at 30 k-points) on 4 vCPUs (Intel Xeon).", "r²SCAN single point with band energies, 5 runs (18 atoms, 36 k-points): from 12 s (bands at 250 k-points) to 64 s (bands at 320 k-points) on 16 vCPUs, summing to 2.8 min.", "BoltzTraP2, band interpolation and Boltzmann transport (18 atoms, 4 bands, 666 irreducible k-points): 17 s on 4 vCPUs (AMD EPYC).", "Together these used 48 vCPU-minutes."]}}